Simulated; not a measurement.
{"formula": "Sc2MgGeC", "space_group": "P4/mmm", "property": "orbital make-up of the electronic states", "method": {"name": "r²SCAN, with Löwdin's projections of the states", "program": "our DFT code", "known_error": "In our tests on 61 crystals, our DFT code and VASP agreed within 0.05 eV on a centre and 1 point on a share nine times in ten, but another choice of orbitals often changes a share by 10 to 60% of itself, and typically moves a centre by 0.1 eV, or by 0.3 for an early metal's d and 0.7 for a metal's p."}, "notes": ["Our DFT code projects the states on free atoms' orbitals, made orthogonal by Löwdin's method, and our own script averages over energy, so counts and shares are approximate.", "A shell's centre is the mean energy of the middle 80% of its filled states, over all its element's atoms, and its marks are the means around their 10% and 90% points. Its count includes its share of the bonds, so a formally empty shell has one too.", "Energies are from the Fermi level, and states are counted down to −17 eV. A shell may have gaps between its marks, so its centre is a mean and needn't be a level. Weight in a distant band can pull a mark far out, and the centre too.", "Densities of states are of both spins, and are converged to about 5%, except beside narrow peaks and in dips. Those at the Fermi level are averaged over about 0.1 eV, so beside a steep edge they take in its tail.", "The rest of the states lies in shells that aren't named, such as most elements' outer s, or in no orbital, as between the atoms. Most metals' empty p shells aren't projected on, so their neighbours' counts and shares take in part of that weight.", "The d shell of Sc is wide enough to take in part of the neighbours' states, so its weight in the filled states and at the Fermi level can be too high."], "structure": {"cell": {"a": 4.469, "c": 4.239}, "sites": [["Sc", "2e", 0, 0.5, 0.5], ["Mg", "1a", 0, 0, 0], ["Ge", "1c", 0.5, 0.5, 0], ["C", "1b", 0, 0, 0.5]], "relaxed_in": "r²SCAN", "starting_structure": "a calculated one from the Open Quantum Materials Database"}, "values": {"filled_shells": {"Sc 3d": {"electrons_per_atom": 1.8, "centre_eV": -2.42, "lower_mark_eV": null, "upper_mark_eV": -0.8}, "Ge 4s": {"electrons_per_atom": 1.5, "centre_eV": -8.42, "lower_mark_eV": -8.7, "upper_mark_eV": -6.4}, "Ge 4p": {"electrons_per_atom": 3.7, "centre_eV": -2.19, "lower_mark_eV": -4.1, "upper_mark_eV": -0.9}, "C 2p": {"electrons_per_atom": 3.8, "centre_eV": -2.56, "lower_mark_eV": -4.2, "upper_mark_eV": -1.1}}, "states_at_the_fermi_level_per_eV_per_atom": 0.079, "mean_states_per_eV_per_atom_in_ranges_from_the_fermi_level": {"−1.5 to 0 eV": 0.39, "−0.3 to 0 eV": 0.07, "0 to 0.3 eV": 0.11, "0 to 1.5 eV": 0.38}, "shares_at_the_fermi_level_percent": {"Sc 3d": 68, "Ge 4p": 15, "C 2p": 9, "the rest": 7}, "states_at_the_fermi_level_per_eV_per_atom_of_its_element": {"Sc 3d": 0.13, "Ge 4s": 0.002, "Ge 4p": 0.061, "C 2p": 0.037}}, "ground_state": {"method": "r²SCAN", "program": "our DFT code", "energy_above_hull_meV_per_atom": 0, "magnetic_order": "none"}, "notes_on_the_results": {"notes": ["Part of Sc 3d lies far down, among the s bands, which pull its lower mark down to −7.1 eV, so that isn't given as a value.", "Within 1.5 eV of the Fermi level the density of states, per eV and atom and averaged over about 0.1 eV, is highest (0.90) at +1.40 eV. Within 1.5 eV of the Fermi level it is lowest (0.069) at −0.15 eV."]}, "run_times": {"this_property": ["Our DFT code, r²SCAN single point with density of states (5 atoms, 576 k-points, 3,600-point k-mesh for the density of states): 34 s on 4 vCPUs (AMD EPYC)."]}}